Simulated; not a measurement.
{"formula": "Ba2Ag3Au", "space_group": "Fmmm", "property": "orbital make-up of the electronic states", "method": {"name": "r²SCAN, with Löwdin's projections of the states", "program": "our DFT code", "known_error": "In our tests on 61 crystals, our DFT code and VASP agreed within 0.05 eV on a centre and 1 point on a share nine times in ten, but another choice of orbitals often changes a share by 10 to 60% of itself, and typically moves a centre by 0.1 eV, or by 0.3 for an early metal's d and 0.7 for a metal's p."}, "notes": ["Our DFT code projects the states on free atoms' orbitals, made orthogonal by Löwdin's method, and our own script averages over energy, so counts and shares are approximate.", "A shell's centre is the mean energy of the middle 80% of its filled states, over all its element's atoms, and its marks are the means around their 10% and 90% points. Its count includes its share of the bonds, so a formally empty shell has one too.", "Energies are from the Fermi level, and states are counted down to −12 eV, or −17 for Ba 5p. A shell may have gaps between its marks, so its centre is a mean and needn't be a level. Weight in a distant band can pull a mark far out, and the centre too.", "Densities of states are of both spins, and are converged to about 5%, except beside narrow peaks and in dips. Those at the Fermi level are averaged over about 0.1 eV, so beside a steep edge they take in its tail.", "The empty d shell of Ba is projected on for the shares, and not for the counts.", "The d shell of Ba is wide enough to take in part of the neighbours' states, so its weight at the Fermi level can be too high.", "These states are calculated without spin–orbit coupling, which would split Au 5d and Ba 5p."], "caution": "Some of these results are doubtful; see the notes after them.", "structure": {"cell": {"a": 8.675, "b": 9.678, "c": 16.772}, "sites": [["Ba", "8f", 0.25, 0.25, 0.25], ["Ba", "8g", 0.2466, 0, 0], ["Ag", "8i", 0, 0, 0.3342], ["Ag", "16m", 0, 0.2483, 0.417], ["Au", "8i", 0, 0, 0.1669]], "relaxed_in": "r²SCAN", "starting_structure": "a calculated one from the Alexandria database"}, "values": {"filled_shells": {"Ba 5p": {"electrons_per_atom": 6.0, "centre_eV": -14.23, "lower_mark_eV": -14.4, "upper_mark_eV": -14.1}, "Ag 4d": {"electrons_per_atom": 9.9, "centre_eV": -4.97, "lower_mark_eV": -5.7, "upper_mark_eV": -4.0}, "Au 5d": {"electrons_per_atom": 9.9, "centre_eV": -4.46, "lower_mark_eV": -5.5, "upper_mark_eV": -3.7}}, "states_at_the_fermi_level_per_eV_per_atom": 0.34, "mean_states_per_eV_per_atom_in_ranges_from_the_fermi_level": {"−1.5 to 0 eV": 0.29, "−0.3 to 0 eV": 0.28, "0 to 0.3 eV": 0.52, "0 to 1.5 eV": 0.79}, "shares_at_the_fermi_level_percent": {"Ba 5d": 46, "Ag 4d": 3, "Au 5d": 2, "the rest": 50}, "states_at_the_fermi_level_per_eV_per_atom_of_its_element": {"Ba 5d": 0.46, "Ag 4d": 0.021, "Au 5d": 0.032}}, "ground_state": {"method": "r²SCAN", "program": "our DFT code", "energy_above_hull_meV_per_atom": 0, "magnetic_order": "none"}, "notes_on_the_results": {"notes": ["Within 1.5 eV of the Fermi level the density of states, per eV and atom and averaged over about 0.1 eV, is highest (1.23) at +1.25 eV. Within 1.5 eV of the Fermi level it is lowest (0.20) at −0.40 eV.", "The rest of the states lies in shells that aren't named, such as most elements' outer s, or in no orbital, as between the atoms. At the Fermi level it is so large that the named shells are a poor description. Most metals' empty p shells aren't projected on, so their neighbours' counts and shares take in part of that weight."]}, "run_times": {"this_property": ["Our DFT code, r²SCAN single point with density of states, 2 runs (12 atoms, 6×6×6 k-mesh, 11×11×11 k-mesh for the density of states): 55 to 59 s each on 16 vCPUs (AMD EPYC).", "Of these, the runs added for the analysis of the shells (methods run: r²SCAN) used 16 vCPU-minutes.", "Of these, the runs added for the analysis of the Fermi level (methods run: r²SCAN) used 15 vCPU-minutes.", "A calculation may also rest on runs that weren't added for it."]}}